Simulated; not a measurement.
{"formula": "Ni2SnTe", "space_group": "P-6m2", "property": "optical response and colour of a metal", "method": {"name": "r²SCAN", "program": "dft", "known_error": "In our tests on 21 metals, its reflectance near 633 nm missed the measured one by 4 percentage points in the median, but by 19 to 28 in copper, TiN and AuAl₂, and in an earlier test by 38 in VN."}, "notes": ["The spectrum is that of independent particles, without local fields or spin–orbit coupling. The free electrons' damping isn't calculated, but taken as 0.1 eV. The transitions between bands are smeared by 0.1 eV, and their lifetimes, which would smooth peaks and dips, are left out.", "A reflectance is a flat surface's at normal incidence, and the colour is that of its mirror reflection in daylight. They and ε are means over polarisations. The film is free-standing and has that mean ε, and the sunlight is AM1.5G. The sphere is far smaller than the wavelength, and a value for a range is a mean over photon energy. The dip is the lowest clear local minimum from 390 to 750 nm, and its place is only rough.", "The lowest plasmon is taken as the first energy at which ε₁ rises through zero with an ε₂ under 2, or under 5 if that zero is sharp. The strongest peak of energy loss can lie far higher. Over 8 eV ε₁ often grazes zero, so the plasmon can be many eV wide, and another zero could have counted. Its energy hasn't been tested against measurement."], "values": {"unscreened_plasma_energy_of_free_electrons_eV": 4.78, "least_unscreened_plasma_energy_over_polarisations_eV": 4.12, "polarisation_of_plasmon_and_onset": "across c", "lowest_plasmon_eV": 17.35, "interband_onset_eV": null, "reflectance_percent": {"450 nm": 48, "550 nm": 48, "633 nm": 49, "650 nm": 49}, "permittivity_at_633_nm": {"ε1": 0.99, "ε2": 16}, "dip_in_reflectance": {"wavelength_nm": 490, "reflectance_percent": 43}, "interband_ε2": {"0.5 eV": 32, "0.75 eV": 36, "1 eV": 37, "1.25 eV": 29, "1.5 eV": 21, "2 eV": 16, "3 eV": 16, "5 eV": 10}, "colour_CIELAB": {"L*": 74, "a*": 3, "b*": 1, "C*": 3}, "sunlight_absorbed_by_an_opaque_piece_percent": 43, "daylight_through_a_10_nm_film_percent": 29, "width_of_hyperbolic_range_eV": 0.0, "absorption_of_a_small_sphere_in_water_um2_per_um3": {"400 to 700 nm": 15, "700 to 1350 nm": 5.7}, "mean_interband_ε2_from_800_to_2500_nm": 31}, "structure": {"cell": {"a": 3.942, "c": 5.17}, "sites": [["Ni", "2g", 0, 0, 0.2504], ["Sn", "1c", "1/3", "2/3", 0], ["Te", "1f", "2/3", "1/3", 0.5]], "relaxed_in": "r²SCAN", "starting_structure": "a calculated one, made by putting other elements into a structure from the Materials Project or the Crystallography Open Database and relaxing it with the learned potential PET-OMat"}, "ground_state": {"method": "r²SCAN", "program": "dft", "energy_above_hull_meV_per_atom": 23, "magnetic_order": "none"}, "notes_on_the_results": {"notes": ["The free electrons' plasma energy is 4.78 eV (5.1 across c and 4.1 along c). The plasmon is given for light polarised across c, where the crystal conducts best. That polarisation's ε₁ first rises through zero at 1.87 eV, but with an ε₂ of 15 that is too damped to count as a plasmon. The lowest zero that is sharp, or has little loss, is the plasmon at 17.35 eV.", "Up to 8 eV, the mean ε₂ of the transitions between bands has a local peak of 40 at 0.9 eV. For light polarised across c, the ε₂ of the transitions between bands is already over 1 at 0.3 eV, the lowest energy that is looked at, so no onset is given. A clear window, in which it stays under 1 just above the plasmon, is looked for only where the plasmon lies under 5 eV.", "At 633 nm, by axis, ε is 1.7 + 16i across c and −0.53 + 15i along c.", "Between 0.5 and 5 eV, a small sphere of it in water absorbs with its most prominent peak at 2.40 eV, where its cross-section for each volume is 16 μm² per μm³ and ε is 1.2 + 9.7i for the polarisation that absorbs most. By 5 eV that cross-section has risen further, to 54. The sphere's plasmon needs ε₁ near −3.5 and a small ε₂.", "From 2.85 eV to 3.76 eV, ε₁ is negative for one polarisation and positive for another, and that is the widest of several such stretches. But to count as hyperbolic it has to be larger in size than ε₂ in both, and no such range is 0.05 eV wide. Within that stretch it comes nearest at 3.55 eV, where ε is −3.2 + 16i across c and 3.5 + 17i along c."]}, "run_times": {"this_property": ["r²SCAN single point with independent-particle optics (4 atoms, 1,089 k-points, 32 empty bands, k·p interpolation between the k-points): 16 min on 4 vCPUs (AMD EPYC)."]}}